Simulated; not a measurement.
{"formula": "FeRh2Zn", "space_group": "P4/mmm", "property": "orbital make-up of the electronic states", "method": {"name": "r²SCAN, with Löwdin's projections of the states", "program": "our DFT code", "known_error": "In our tests on 61 crystals, our DFT code and VASP agreed within 0.05 eV on a centre and 1 point on a share nine times in ten, but another choice of orbitals often changes a share by 10 to 60% of itself, and typically moves a centre by 0.1 eV, or by 0.3 for an early metal's d and 0.7 for a metal's p."}, "notes": ["Our DFT code projects the states on free atoms' orbitals, made orthogonal by Löwdin's method, and our own script averages over energy, so counts and shares are approximate.", "A shell's centre is the mean energy of the middle 80% of its filled states, over all its element's atoms, and its marks are the means around their 10% and 90% points. Its count includes its share of the bonds, so a formally empty shell has one too.", "In our tests against measurement (in arXiv:1505.05245 and arXiv:2007.11150), r²SCAN put the d states of Zn and Cd 1.6 to 3.2 eV too high.", "Energies are from the Fermi level, and states are counted down to −12 eV, or −17 for Zn 3d. A shell may have gaps between its marks, so its centre is a mean and needn't be a level. Weight in a distant band can pull a mark far out, and the centre too.", "Densities of states are of both spins, and are converged to about 5%, except beside narrow peaks and in dips. Those at the Fermi level are averaged over about 0.1 eV, so beside a steep edge they take in its tail.", "The rest of the states lies in shells that aren't named, such as most elements' outer s, or in no orbital, as between the atoms. Most metals' empty p shells aren't projected on, so their neighbours' counts and shares take in part of that weight.", "The remaining notes are on the crystal's structure and ground state.", "r²SCAN puts the magnetic metals Cr, Fe and Co too low in energy beside many of their compounds, so one that has been made can seem unstable, most of all where that element is among its competing phases.", "r²SCAN can give a metal moments that are too large, or that the real one lacks, and can choose the wrong order."], "values": {"filled_shells": {"Fe 3d": {"electrons_per_atom": 6.4, "centre_eV": -3.82, "lower_mark_eV": -5.4, "upper_mark_eV": -1.3}, "Rh 4d": {"electrons_per_atom": 8.6, "centre_eV": -2.48, "lower_mark_eV": -5.1, "upper_mark_eV": -0.8}, "Zn 3d": {"electrons_per_atom": 10.0, "centre_eV": -6.87, "lower_mark_eV": -7.1, "upper_mark_eV": -5.8}}, "states_at_the_fermi_level_per_eV_per_atom": 0.35, "mean_states_per_eV_per_atom_in_ranges_from_the_fermi_level": {"−1.5 to 0 eV": 1.08, "−0.3 to 0 eV": 0.39, "0 to 0.3 eV": 0.36, "0 to 1.5 eV": 0.73}, "shares_at_the_fermi_level_percent": {"Rh 4d": 66, "Fe 3d": 14, "Zn 3d": 1, "the rest": 20}, "states_at_the_fermi_level_per_eV_per_atom_of_its_element": {"Fe 3d": 0.19, "Rh 4d": 0.46, "Zn 3d": 0.013}}, "structure": {"cell": {"a": 4.189, "c": 3.018}, "sites": [["Fe", "1a", 0, 0, 0], ["Rh", "2e", 0, 0.5, 0.5], ["Zn", "1c", 0.5, 0.5, 0]], "relaxed_in": "r²SCAN", "starting_structure": "a calculated one from the Open Quantum Materials Database"}, "ground_state": {"method": "r²SCAN", "program": "our DFT code", "energy_above_hull_meV_per_atom": 43, "magnetic_order": "antiferromagnetic"}, "notes_on_the_results": {"notes": ["Within 1.5 eV of the Fermi level the density of states, per eV and atom and averaged over about 0.1 eV, is highest (1.65) at −0.85 eV. Within 1.5 eV of the Fermi level it is lowest (0.34) at +0.40 eV.", "The remaining notes are on the crystal's structure and ground state.", "The crystal lies 43 meV per atom above another structure of this formula, one from the Materials Project in space group Fm-3m."]}, "run_times": {"this_property": ["Our DFT code, r²SCAN single point with density of states (8 atoms, 432 k-points, 2,662-point k-mesh for the density of states, spin-polarised): 33 s on 16 vCPUs (AMD EPYC)."]}}